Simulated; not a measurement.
{"formula": "Hg2SeS", "space_group": "P3m1", "property": "orbital make-up of the electronic states", "method": {"name": "r²SCAN+rVV10, with Löwdin's projections of the states", "program": "our DFT code", "known_error": "In our tests on 61 crystals, our DFT code and VASP agreed within 0.05 eV on a centre and 1 point on a share nine times in ten, but another choice of orbitals often changes a share by 10 to 60% of itself, and typically moves a centre by 0.1 eV, or by 0.3 for an early metal's d and 0.7 for a metal's p."}, "notes": ["Our DFT code projects the states on free atoms' orbitals, made orthogonal by Löwdin's method, and our own script averages over energy, so counts and shares are approximate.", "A shell's centre is the mean energy of the middle 80% of its filled states, over all its element's atoms, and its marks are the means around their 10% and 90% points. Its count includes its share of the bonds, so a formally empty shell has one too.", "Energies are from the Fermi level, and states are counted down to −17 eV. A shell may have gaps between its marks, so its centre is a mean and needn't be a level. Weight in a distant band can pull a mark far out, and the centre too.", "Densities of states are of both spins, and are converged to about 5%, except beside narrow peaks and in dips. Those at the Fermi level are averaged over about 0.1 eV, so beside a steep edge they take in its tail.", "The rest of the states lies in shells that aren't named, such as most elements' outer s, or in no orbital, as between the atoms. Most metals' empty p shells aren't projected on, so their neighbours' counts and shares take in part of that weight.", "These states are calculated without spin–orbit coupling, which would split Hg 5d and Se 4p."], "caution": "The crystal's structure or ground state is in some doubt; see the notes after the results.", "values": {"filled_shells": {"Hg 5d": {"electrons_per_atom": 10.0, "centre_eV": -6.67, "lower_mark_eV": -7.2, "upper_mark_eV": -5.1}, "Se 4p": {"electrons_per_atom": 5.0, "centre_eV": -2.56, "lower_mark_eV": -6.5, "upper_mark_eV": -0.8}, "S 3p": {"electrons_per_atom": 5.0, "centre_eV": -2.99, "lower_mark_eV": -6.9, "upper_mark_eV": -1.1}}, "states_at_the_fermi_level_per_eV_per_atom": 0.008, "mean_states_per_eV_per_atom_in_ranges_from_the_fermi_level": {"−1.5 to 0 eV": 0.59, "−0.3 to 0 eV": 0.12, "0 to 0.3 eV": 0.003, "0 to 1.5 eV": 0.03}, "shares_at_the_fermi_level_percent": {"Se 4p": 64, "S 3p": 21, "Hg 5d": 13, "the rest": 2}, "states_at_the_fermi_level_per_eV_per_atom_of_its_element": {"Hg 5d": 0.002, "Se 4p": 0.02, "S 3p": 0.007}}, "structure": {"cell": {"a": 4.251, "c": 6.971}, "sites": [["Hg", "1a", 0, 0, 0], ["Hg", "1b", "1/3", "2/3", 0.4777], ["Se", "1a", 0, 0, 0.6174], ["S", "1b", "1/3", "2/3", 0.1117]], "relaxed_in": "r²SCAN+rVV10", "starting_structure": "a calculated one from the Alexandria database"}, "ground_state": {"method": "r²SCAN+rVV10", "program": "our DFT code", "energy_above_hull_meV_per_atom": 43, "magnetic_order": "none"}, "notes_on_the_results": {"notes": ["Within 1.5 eV of the Fermi level the density of states, per eV and atom and averaged over about 0.1 eV, is highest (1.35) at −1.40 eV. It stays above half of that from −2.53 to −0.93 eV. Within 1.5 eV of the Fermi level it is lowest (0.003) at +0.15 eV.", "The remaining notes are on the crystal's structure and ground state.", "Another structure of this formula, one from the Materials Project in space group P-4m2, lies 5 meV per atom below the crystal.", "The ground state's bands, in r²SCAN+rVV10, touch or overlap only slightly, and that functional can close a real gap."]}, "run_times": {"this_property": ["Our DFT code, r²SCAN+rVV10 single point with density of states (4 atoms, 500 k-points, 3,240-point k-mesh for the density of states): 10 s on 16 vCPUs (AMD EPYC)."]}}